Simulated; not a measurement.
{"formula": "BiInTa2O8", "space_group": "P-1", "property": "Seebeck coefficient against doping and temperature", "of": {"carriers": "holes"}, "method": {"name": "Boltzmann equation at a constant relaxation time, on r²SCAN's bands with spin–orbit coupling", "program": "The DFT code and BoltzTraP2 26.3.1", "known_error": "In our only tests with gaps over 1 eV in r²SCAN, on three oxides and TiCoSb, whose gaps reach 2.2 eV, it fell short of all 14 measured coefficients, typically by a third."}, "notes": ["BoltzTraP2 interpolated the bands from 277 k-points that symmetry leaves distinct, and misses further points near the edges by about 2 meV.", "Each mass is that of one parabolic band with as many holes and the same conductivity or Seebeck coefficient.", "The values without an axis are for grains of all orientations side by side. In so low a symmetry the axes are the conductivity's principal ones, which are found anew at each doping and temperature.", "While one sign of carrier conducts, the coefficient depends on how the relaxation time changes with energy, and not on its length. The second set of values has scattering in proportion to the density of states, which in doped crystals missed measurements by more, nearly always falling short, and sometimes had the wrong sign.", "Doping only moves the Fermi level in the static crystal's bands, which is crude at 10²¹ per cm³. Phonon drag and polarons are left out, and whether the crystal can be so doped or so heated isn't calculated.", "The remaining notes are on the crystal's structure and ground state.", "With spin–orbit coupling a gap in r²SCAN is usually too narrow, so it needn't be nearer the real one than the gap without."], "caution": "Some of these results are doubtful; see the notes after them.", "structure": {"cell": {"a": 5.368, "b": 7.6, "c": 7.643, "alpha": 100.68, "beta": 91.41, "gamma": 91.85}, "sites": [["Bi", "2i", 0.2477, 0.12, 0.3693], ["In", "2i", 0.2186, 0.1818, 0.8665], ["Ta", "2i", 0.2519, 0.6791, 0.8255], ["Ta", "2i", 0.2788, 0.654, 0.3196], ["O", "2i", 0.0241, 0.8347, 0.3746], ["O", "2i", 0.0694, 0.4429, 0.2918], ["O", "2i", 0.0891, 0.906, 0.8213], ["O", "2i", 0.1317, 0.6782, 0.0596], ["O", "2i", 0.3647, 0.6714, 0.5643], ["O", "2i", 0.4114, 0.4376, 0.8009], ["O", "2i", 0.4313, 0.199, 0.1037], ["O", "2i", 0.4912, 0.8877, 0.3154]], "relaxed_in": "r²SCAN", "starting_structure": "a calculated one from the Alexandria database"}, "values": {"net_doping_per_cm3": [1e+18, 1e+19, 1e+20, 1e+21], "seebeck_coefficient_microvolt_per_K": {"300 K": [746, 548, 349, 150], "600 K": [792, 594, 395, 195], "900 K": [814, 616, 417, 217]}, "seebeck_coefficient_with_scattering_by_density_of_states_microvolt_per_K": {"300 K": [729, 531, 334, 148], "600 K": [806, 608, 410, 216], "900 K": [840, 641, 443, 246]}, "seebeck_coefficient_by_axis_microvolt_per_K": {"best conducting": {"300 K": [752, 554, 355, 156], "600 K": [798, 600, 401, 201], "900 K": [818, 620, 421, 220]}, "second": {"300 K": [733, 534, 336, 135], "600 K": [774, 576, 377, 176], "900 K": [798, 600, 401, 201]}, "third": {"300 K": [767, 569, 370, 172], "600 K": [815, 617, 418, 219], "900 K": [833, 635, 436, 234]}}, "conductivity_over_relaxation_time_1e18_per_ohm_m_s": {"300 K": [0.0043, 0.043, 0.42, 3.7], "600 K": [0.0029, 0.029, 0.29, 2.6], "900 K": [0.0023, 0.023, 0.23, 2.1]}, "conductivity_over_relaxation_time_by_axis_1e18_per_ohm_m_s": {"best conducting": {"300 K": [0.0065, 0.065, 0.64, 5.7], "600 K": [0.0046, 0.046, 0.46, 4.2], "900 K": [0.0037, 0.037, 0.37, 3.5]}, "second": {"300 K": [0.005, 0.05, 0.49, 4.1], "600 K": [0.003, 0.03, 0.29, 2.6], "900 K": [0.0022, 0.022, 0.21, 1.9]}, "third": {"300 K": [0.0014, 0.014, 0.14, 1.3], "600 K": [0.0011, 0.011, 0.11, 1.1], "900 K": [0.00098, 0.0098, 0.098, 0.94]}}, "fermi_level_below_the_valence_band_top_eV": {"300 K": [-0.18, -0.12, -0.06, 0.01], "600 K": [-0.4, -0.28, -0.16, -0.03], "900 K": [-0.63, -0.45, -0.27, -0.08]}, "conductivity_mass_in_electron_masses": {"300 K": [6.5, 6.6, 6.6, 7.6], "600 K": [9.7, 9.8, 9.8, 11], "900 K": [12, 12, 12, 13]}, "seebeck_mass_in_electron_masses": {"300 K": [7.1, 7.1, 7.0, 6.1], "600 K": [5.1, 5.0, 5.0, 4.6], "900 K": [4.0, 4.0, 4.0, 3.7]}, "highest_power_factor_over_relaxation_time_1e10_W_per_m_K2_s": {"300 K": 9.0, "600 K": 10, "900 K": 10}, "doping_at_that_power_factor_per_cm3": {"300 K": 6e+20, "600 K": 1e+21, "900 K": 1e+21}, "seebeck_coefficient_at_that_power_factor_microvolt_per_K": {"300 K": 190, "600 K": 195, "900 K": 217}, "gap_of_these_bands_eV": 3.47}, "ground_state": {"method": "r²SCAN", "program": "dft", "energy_above_hull_meV_per_atom": 29, "magnetic_order": "none"}, "notes_on_the_results": {"notes": ["The holes are so heavy that they may hop rather than move in bands, which the calculation assumes.", "The bands have a gap of 3.47 eV, against a gap of 3.61 eV without spin–orbit coupling.", "Within 0.3 eV of their top, the valence bands have maxima at the zone-boundary point k = (0.5, 0, 0) (one valley) and at a point near k = (−0.22, 0.48, 0.02) (2 valleys, 0.11 eV lower). Here k is in the reciprocal axes of the conventional cell. Valleys with a barrier of under 15 meV between them count as one.", "The highest power factor is sought among the dopings of 10¹⁷ to 10²¹ per cm³ that give the coefficient the carriers' own sign, and leave the Fermi level within 0.5 eV of the gap. At 600 and 900 K it is still rising at one of those limits.", "The remaining notes are on the crystal's structure and ground state.", "Without spin–orbit coupling, a wide gap in r²SCAN of an oxide of Bi is typically within about 10% of the measured edge of absorption."]}, "run_times": {"this_property": ["r²SCAN+SOC single point with band energies, 3 runs (24 atoms, 36 k-points): from 63 s (bands at 68 k-points) to 2.1 min (bands at 125 k-points) on 16 vCPUs (Intel Xeon), summing to 4.3 min.", "BoltzTraP2, band interpolation and Boltzmann transport (24 atoms, 19 bands, 277 irreducible k-points): 5 s on 4 vCPUs (Intel Xeon).", "BoltzTraP2, band interpolation and search for valleys (24 atoms, 19 bands, 277 irreducible k-points): 2 s on 4 vCPUs (Intel Xeon).", "Together these used 70 vCPU-minutes."]}}